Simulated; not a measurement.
{"formula": "CdMoTeO6", "space_group": "P-42_1m", "property": "relaxed structure and ground state", "method": {"name": "r²SCAN+D3", "program": "dft", "in_general": "The crystal is relaxed with density functional theory in a plane-wave PAW code, using r²SCAN+D3, with spin. That is r²SCAN, a meta-GGA functional, with the D3(BJ) correction for dispersion forces. DFT starts from a learned potential's guess (PET-MAD or PET-OMat) where that lies near the starting structure, and from the starting structure too where the guess goes far. A few collinear magnetic orders are tried wherever a moment survives, and the relaxation keeps the starting symmetry unless such an order lowers it. All this is at 0 K, for perfectly ordered crystals, without zero-point energy, spin–orbit coupling or a Hubbard U. D3 adds an attraction between pairs of atoms, whose strength goes by their elements and their numbers of neighbours. It is used with Becke–Johnson damping and without its three-body term. D4 has one, but its pair terms differ too, since they depend on charges and have other fitted numbers. In the binding between layers, chains or molecules, that difference outweighed the triples in about half of 38 crystals that we compared. For some elements the pairs' strength can change abruptly with the number of neighbours, which put steps of up to 75 meV per atom in the energies of their measured crystals as we scaled the cells. Such steps turned up with Cr, Mn, Fe, Co, Ni, Ge, Mo, Tc, Ru, Pd, In, Sn, W, Re, Tl and Pb, though seldom with some of them."}, "notes": ["The dispersion term of r²SCAN+D3 can change abruptly with an atom's number of neighbours. As we scaled measured crystals' cells, this put steps of up to 13 meV per atom in the energies of some with Mo. We didn't check this crystal or its elements' references for such a step. One could make its cell and energy wrong."], "caution": "Some of these results are doubtful; see the notes after them.", "structure": {"cell": {"a": 5.264, "c": 9.014}, "sites": [["Cd", "2a", 0, 0, 0], ["Mo", "2c", 0, 0.5, 0.3153], ["Te", "2c", 0, 0.5, 0.7391], ["O", "4e", 0.1819, 0.6819, 0.4314], ["O", "4e", 0.2823, 0.7823, 0.7866], ["O", "4e", 0.3064, 0.8064, 0.1253]], "relaxed_in": "r²SCAN+D3", "starting_structure": "a measured one from the Crystallography Open Database", "before_relaxation": {"space_group": "P-42_1m", "cell": {"a": 5.286, "c": 9.066}, "sites": [["Cd", "2a", 0, 0, 0], ["Mo", "2c", 0, 0.5, 0.314], ["Te", "2c", 0, 0.5, 0.7424], ["O", "4e", 0.1803, 0.6803, 0.4299], ["O", "4e", 0.2821, 0.7821, 0.7872], ["O", "4e", 0.309, 0.809, 0.1231]]}}, "values": {"volume_Å3_per_atom": 13.88, "density_g_per_cm3": 5.74, "formation_energy_eV_per_atom": -1.665, "band_gap_eV": 3.49, "least_direct_gap_eV": 3.57, "magnetic_order": "none"}, "measured": ["Measured at an unlisted temperature: a = 5.286 Å and c = 9.066 Å (Zhao et al., Journal of Materials Chemistry C, 2013; COD 7233205). The relaxed volume is 1.4% smaller. In the measured cell, the relaxed fractional coordinates put every atom within 0.03 Å of its measured place."], "notes_on_the_results": {"notes": ["Relaxed CdMoTeO₆: space group P-42_1m, 18 atoms in the primitive cell, 13.88 Å³ per atom, 5.74 g/cm³", "Neighbours: Cd has 8 O (4 at 2.22 and 4 at 2.69 Å). Mo has 4 O (2 at 1.71 and 2 at 1.86 Å) [MoO₄ tetrahedron, angles 105 to 121°]. Te has 4 O (2 at 1.89 and 2 at 2.14 Å, the nearest two 99° apart). O1 has 1 Mo at 1.71 Å. O2 has 1 Mo at 1.86 Å, 1 Te at 2.14 Å (Mo–O–Te 139°) and 2 Cd at 2.69 Å. O3 has 1 Te at 1.89 Å and 2 Cd at 2.22 Å. The shortest Cd–Cd distance is 3.72 Å and Cd–Mo 3.87 Å.", "The strongest bonds, judged by their lengths, form layers, and the shortest contact between those is O–O at 2.99 Å.", "Formation energy: −1.665 eV per atom, from hcp Cd (space group P6_3/mmc), bcc Mo (space group Im-3m), trigonal Te (space group P3_121) and O₂ molecules.", "D3's coefficients for Mo aren't steady in this crystal. As its lengths go from 85% to 102%, their change moves D3's energy by 15.4 meV per atom, by the program s-dftd3. In our tests of HSE06+D3, crystals in which it moved by over 8 meV per atom typically came out 2% larger in volume than in r²SCAN+rVV10, and others 3% smaller. So this cell and its energy may be false.", "Magnetism: no moments survive from a start with parallel spins.", "Band gap (r²SCAN+D3): 3.49 eV, indirect, from a point near k = (0.2, 0.09, 0.5) to a point near k = (0.46, 0, 0.5). The least direct gap is 3.57 eV, at a point near k = (0.46, 0.04, 0.5). Here k is in the reciprocal axes of the conventional cell."], "on_the_method": {"caveats": ["D3's coefficients for Mo aren't steady in this crystal. As its lengths go from 85% to 102%, their change moves D3's energy by 15.4 meV per atom, by the program s-dftd3. In our tests of HSE06+D3, crystals in which it moved by over 8 meV per atom typically came out 2% larger in volume than in r²SCAN+rVV10, and others 3% smaller. So this cell and its energy may be false.", "D3's coefficients change steeply with this crystal's size, which may have given it a false cell, energy, modulus or magnetic order."]}}, "run_times": {"this_calculation": ["r²SCAN+D3 single point (18 atoms, 36 k-points, spin-polarised): 16 s on 4 vCPUs (AMD EPYC).", "r²SCAN+D3 relaxation (18 atoms, 36 k-points, 8 steps): 29 s on 4 vCPUs (AMD EPYC).", "r²SCAN+D3 relaxation (18 atoms, 150 k-points, 2 steps): 16 s on 16 vCPUs (Intel Xeon).", "r²SCAN+D3 single point with band energies, 3 runs (18 atoms, 36 k-points): from 15 s (bands at 36 k-points) to 23 s (bands at 45 k-points) on 4 vCPUs (AMD EPYC), summing to 57 s.", "s-dftd3, D3 dispersion energies at several volumes (18 atoms): 1 s on 4 vCPUs (AMD EPYC).", "Together these used 11 vCPU-minutes."]}}